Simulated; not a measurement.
{"formula": "Mg2ZnSe2S", "space_group": "Cmc2_1", "property": "point defect", "of": {"defect": "S vacancy"}, "method": {"name": "DD-RSH-CAM supercell at one k-point, with the atoms held where r²SCAN left them after a search in PBEsol, and corrected for its size", "program": "VASP 6.6.1, with our DFT code for the band gap and the permittivities, and pydefect 0.10.1 for the correction", "known_error": "Seven anion vacancies' levels were 0.2 eV from measured ones on average."}, "notes": ["Charges from +2 to −2 were calculated, in a supercell of 48 atoms whose images lie 9.6 Å apart. There, at one mean-value k-point, away from Γ, VASP relaxed 14 defect structures with PBEsol, and then, with r²SCAN, the best at each charge that the defect held. A relaxation stops, often at its first step in the second functional, once it is predicted to gain under 4 meV more in the first or 8 meV in the second, and that gain is counted. One that runs out of steps may have up to 50 meV left. The size correction (after Kumagai and Oba) uses a static permittivity of 7.2 to 7.8 by axis.", "Only the nearest neighbours are listed, so longer bonds may be left out.", "The remaining notes are on the crystal's structure and ground state.", "The gap in r²SCAN is typically 20 to 30% too narrow, by our tests."], "caution": "Some of these results are doubtful; see the notes after them.", "values": {"host_band_gap_eV": 4.39, "stable_charges": [2, 0, -1, -2], "transition_levels": [{"charges": "+2/0", "above_valence_band_eV": 2.42, "below_conduction_band_eV": 1.97}, {"charges": "0/-1", "above_valence_band_eV": 4.06, "below_conduction_band_eV": 0.33}, {"charges": "-1/-2", "above_valence_band_eV": 4.26, "below_conduction_band_eV": 0.13}]}, "structure": {"cell": {"a": 12.335, "b": 7.063, "c": 6.575}, "sites": [["Mg", "8b", 0.1598, 0.1744, 0], ["Zn", "4a", 0, 0.3483, 0.4813], ["Se", "8b", 0.1596, 0.1752, 0.6086], ["S", "4a", 0, 0.3472, 0.1233]], "relaxed_in": "r²SCAN", "starting_structure": "a calculated one from the Alexandria database"}, "ground_state": {"method": "r²SCAN", "program": "our DFT code", "energy_above_hull_meV_per_atom": 30, "magnetic_order": "none"}, "notes_on_the_results": {"notes": ["VASP then ran DD-RSH-CAM on five of the defect's structures and on the perfect cell, with the atoms held. Those are the states that were stable in r²SCAN or might become so, and the hybrid hasn't tested any other charge. The valence-band top is the perfect cell's highest level, moved by r²SCAN's step from its k-point to the true top, and the gap of 4.4 eV is DD-RSH-CAM's by our DFT code. DD-RSH-CAM's share of exact exchange falls from 100% at short range to 22% at long range, which is the inverse of the crystal's electronic permittivity, and is half way between at 0.4 Å.", "As the Fermi level rises through the gap, the defect's charge goes from +2 to 0, then −1, then −2. (+2/0) lies 2.42 eV above the valence-band top and 1.97 eV below the conduction-band bottom. It takes more than one electron at once (negative U), and there the charge +1 lies 0.15 eV higher. (0/−1) lies 4.06 eV above the valence-band top and 0.33 eV below the conduction-band bottom. (−1/−2) lies 4.26 eV above the valence-band top and 0.13 eV below the conduction-band bottom.", "Counting from the valence-band top, the study from r²SCAN's energies, in HSE06's gap of 3.5 eV, has (+2/0) at 1.73 eV; (0/−1) at 3.35 eV. That puts (+2/0) 1.81 eV and (0/−1) 0.19 eV below HSE06's conduction-band bottom.", "At a charge of +2, its 2 nearest Zn (at first 2.35 Å away) move about 0.7 Å outwards, and its 2 nearest Mg (at first 2.46 Å away) move about 0.6 Å outwards. At a charge of 0, its 2 nearest Zn (at first 2.35 Å away) move about 0.55 Å inwards, and its 2 nearest Mg (at first 2.46 Å away) move about 0.1 Å inwards. At a charge of −1, with one unpaired electron and 51% of the atoms' spin on two Zn, its 2 nearest Zn (at first 2.35 Å away) move by 0.4 to 0.6 Å inwards, and its 2 nearest Mg (at first 2.46 Å away) move about 0.35 Å inwards. At a charge of −2, one Zn atom nearby moves 1.1 Å, and then has 1 S at 2.56 Å, 1 Mg at 2.63 Å and 1 Se at 2.65 Å, while one other Zn atom moves 0.9 Å.", "That near the conduction-band bottom, and at so high a charge, (−1/−2) may not lie in the gap at all, given the error of the correction for the cell's size.", "The charge −1 is stable by only 0.10 eV, which is within this method's error, so it may not be stable at all."]}, "run_times": {"this_property": ["Our DFT code, r²SCAN DFPT permittivity and Born charges with their ground state (12 atoms, 36 k-points, further k-points of its own for the field's response): 16 s on 16 vCPUs (AMD EPYC).", "Our DFT code, RPA@r²SCAN dielectric matrix at one q-point with its ground state (12 atoms, 4 k-points, 1,195 empty bands, 150 eV screening cutoff): 40 s on 16 vCPUs (AMD EPYC).", "Our DFT code, DD-RSH-CAM single point (12 atoms, 3×3×3 k-mesh): 55 s on 16 vCPUs (AMD EPYC).", "Our DFT code, r²SCAN single point (12 atoms, 36 k-points): 10 s on 4 vCPUs (AMD EPYC).", "Our DFT code, HSE06 single point (12 atoms, 3×3×3 k-mesh): 38 s on 16 vCPUs (AMD EPYC).", "Our DFT code, r²SCAN single point with band energies (12 atoms, 64 k-points, bands at 4 k-points): 14 s on 4 vCPUs (AMD EPYC).", "Our DFT code, r²SCAN DFPT Γ-point phonons, permittivity and Born charges with their ground state (12 atoms, 36 k-points, further k-points of its own for the field's response): 40 s on 16 vCPUs (AMD EPYC).", "pydefect, finite-size charge corrections, 18 runs: 2 to 3 s each on 4 vCPUs, summing to 37 s.", "Its runs, timed or not, include those on the perfect crystal, and the semilocal search for the defect's structures."]}}